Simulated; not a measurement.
{"formula": "Zr2PtCu", "space_group": "Amm2", "property": "magnetic ground state among collinear orders", "method": {"name": "r²SCAN", "program": "dft", "known_error": "On metals with no moment on V to Ni or in an f shell in our tests, it told rightly whether a magnet has a net moment or is an antiferromagnet in 4 of 7, gave moments to 7 of 18 that have no magnetic order, and made weak magnets' moments several times too large. Its competing phases and elements may have used any of our builds. Put on one zero, their energies agreed within 0.13 meV per atom in nine of ten, but about one magnetic run in fifty ended in another state."}, "notes": ["The moments are spins alone, and a site's is that within a sphere whose radius is about 0.4 of its atom's shortest bond.", "A label such as Zr1 counts that element's sites, in the structure's order.", "The values leave out spin–orbit coupling."], "caution": "Some of these results are doubtful; see the notes after them.", "values": {"magnetic_order": "antiferromagnetic", "kind_of_order_is_decided_in_this_method": true, "net_moment_μB_per_formula_unit": 0.0, "site_moments_μB": {"Zr1": [0.11, -0.11], "Zr2": [0.03, -0.03], "Pt": [0.01, -0.01], "Cu": [0.03, -0.03]}, "list_of_orders": [{"order": "the ground state's order (spins opposed in all of the Zr1–Zr1 pairs at 5.40 Å and none at 5.43 Å)", "energy_meV_per_magnetic_atom": -4.8}, {"order": "parallel spins", "energy_meV_per_magnetic_atom": 0}]}, "structure": {"cell": {"a": 4.216, "b": 3.417, "c": 10.241}, "sites": [["Zr", "2a", 0, 0, 0], ["Zr", "2b", 0.5, 0, 0.2843], ["Pt", "2a", 0, 0, 0.7228], ["Cu", "2b", 0.5, 0, 0.5575]], "relaxed_in": "r²SCAN", "starting_structure": "a calculated one from the Alexandria database"}, "ground_state": {"method": "r²SCAN", "program": "dft", "energy_above_hull_meV_per_atom": 20}, "notes_on_the_results": {"notes": ["By their coarse meshes of k-points, the list's energies can be several meV off.", "Another structure of this formula, one from Alexandria in space group P2_1/m, lies 20 meV per atom below the crystal.", "Spins are parallel out to 4.22 Å, and opposed in all of the Zr1–Zr1 pairs at 5.40 Å and in none at 5.43 Å. Each spin is spread over several atoms or lies between them. The spin density's absolute value adds up to 0.38 μB per formula unit, and the moments within atomic spheres, without their signs, to 0.18. The state that counts as parallel spins has a net moment of 0.29 μB per formula unit. DFT often gives a metal weak moments that the real one lacks, so this one's may not be real.", "This is the lowest state found from 11 collinear starts. The list's distances and energies, per magnetic atom, are from rougher runs with fewer k-points, on the structure relaxed from parallel spins. With the full k-points, and relaxed only where that promised a gain, this state lies 2.2 meV per magnetic atom below parallel spins. Relaxing this order promised next to no gain, so its structure is the one to which the parallel start relaxed. The list leaves out the starts that lost their opposed spins, or that were compared only on other k-points. On the structure relaxed from parallel spins, this order lies 2.2 meV per magnetic atom below them with the full k-points, and 2.3 below them with a finer mesh. The atoms that count as magnetic here are half of the Zr."]}}